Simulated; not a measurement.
{"formula": "YSbSe3", "space_group": "R-3", "property": "relaxed structure and formation energy", "method": {"name": "r²SCAN+rVV10", "program": "dft"}, "notes": ["A learned potential took the relaxation's first steps, and DFT finished it. No distortion of lower symmetry was looked for, except any that an order of spins or orbitals brings, so the crystal may be unstable against one.", "The values with spin–orbit coupling rest on a further run, with no atom moved. All the others leave it out.", "The hull is built from a list of measured and predicted phases of these elements, in the same method. Most of those were relaxed by a learned potential and then loosely by DFT, which in a few left the potential's cell as it was.", "In our tests the cohesive energies of 22 transition metals missed by 0.4 eV per atom on average, and a compound carries its elements' errors in proportion.", "The formation energy is relative to hcp Y (ferromagnetic in r²SCAN+rVV10, unlike the real metal; the moments lower that metal by about 40 meV per Y atom), rhombohedral Sb and trigonal Se.", "Without spin–orbit coupling, a narrow gap in r²SCAN+rVV10 of a compound of Sb, Te, Hg or Tl can be too wide as well as too narrow."], "structure": {"cell": {"a": 7.2, "c": 19.253}, "sites": [["Y", "6c", 0, 0, 0.1483], ["Sb", "6c", 0, 0, 0.3412], ["Se", "18f", 0.0014, 0.3011, 0.2488]], "relaxed_in": "r²SCAN+rVV10", "before_relaxation": {"source": "a calculated one from the Alexandria database", "space_group": "R-3", "cell": {"a": 7.28, "c": 19.447}, "sites": [["Y", "6c", 0, 0, 0.1485], ["Sb", "6c", 0, 0, 0.3406], ["Se", "18f", 0.0012, 0.2997, 0.2486]]}}, "values": {"formation_energy_eV_per_atom": -1.146, "energy_above_hull_meV_per_atom": 94, "cohesive_energy_eV_per_atom": 4.2, "band_gap_eV": 1.18, "gap_is_direct": false, "least_direct_gap_eV": 1.43, "density_g_per_cm3": 5.16, "volume_Å3_per_atom": 28.81, "magnetic_order": "none", "formation_energy_with_spin_orbit_eV_per_atom": -1.14, "band_gap_with_spin_orbit_eV": 1.14, "least_direct_gap_with_spin_orbit_eV": 1.32, "dimensions_of_bonding": 3, "is_polar": false, "nearest_neighbours_Å": {"Sb–Se": 2.8, "Y–Se": 2.82}, "neighbours": {"Y": "6 Se (3 at 2.82 and 3 at 2.90 Å) [YSe₆ octahedron, angles 80 to 102°]", "Sb": "6 Se (3 at 2.80 and 3 at 2.92 Å) [SbSe₆ octahedron, angles 84 to 97°]", "Se": "2 Sb at 2.80 and 2.92 Å and 2 Y at 2.82 and 2.90 Å"}, "shortest_distances_of_other_pairs_Å": {"Y–Sb": 3.72}, "lowest_mixture_of_other_formulas": [{"formula": "Sb2Se3", "space_group": "Pnma", "share_of_atoms": 0.5, "formation_energy_eV_per_atom": -0.289, "structure_is_from": "the Materials Project"}, {"formula": "Y2Se3", "space_group": "Fddd", "share_of_atoms": 0.5, "formation_energy_eV_per_atom": -2.192, "structure_is_from": "the Materials Project"}], "energy_above_that_mixture_meV_per_atom": 94}, "notes_on_the_results": {"notes": ["Through its 6 Se, Y shares a face with 1 Sb, edges with 3 Y, and corners with 9 Sb. Through its 6 Se, Sb shares a face with 1 Y, edges with 3 Sb, and corners with 9 Y.", "Another structure of this formula, one from Alexandria in space group P2_1/m, lies 64 meV per atom below the crystal. That structure has a formation energy of −1.210 eV per atom and 28.4 Å³ per atom, and is listed with 10 atoms in its primitive cell. On its own mesh of k-points, that structure's gap is 1.1 eV in r²SCAN+rVV10.", "No moments survive from a start with parallel spins.", "The band gap is indirect, from Γ to a point near k = (0.33, 0.11, 0.22). The least direct gap lies at a point near k = (0, 0.17, 0.17). Here k is in the reciprocal axes of the conventional cell."], "on_the_method": {"known_error": "On compounds with a large volume per atom in our tests, it missed measured formation enthalpies by 0.06 eV per atom and volumes by 1.7% on average. Its competing phases and elements may have used any of our builds. Put on one zero, their energies agreed within 0.13 meV per atom in nine of ten, but about one magnetic run in fifty ended in another state."}}, "run_times": {"relaxation_and_ground_state": ["The learned potential PET-MAD, first guess at the structure, which DFT may not use (10 atoms): 9 s on 4 vCPUs (AMD EPYC).", "r²SCAN+rVV10 single point, 3 runs (10 atoms): from 6 s (25 k-points) to 17 s (162 k-points) on 4 vCPUs (AMD EPYC), summing to 39 s.", "r²SCAN+rVV10 relaxation (10 atoms, 50 k-points, 6 steps): 8 s on 16 vCPUs (AMD EPYC).", "r²SCAN+rVV10 single point with band energies (10 atoms, 50 k-points, bands at 41 k-points): 9 s on 16 vCPUs (AMD EPYC).", "r²SCAN+rVV10 single point with band energies (10 atoms, 50 k-points, bands at 33 k-points): 14 s on 4 vCPUs (AMD EPYC).", "r²SCAN+rVV10+SOC single point with band energies (10 atoms, 25 k-points, bands at 11 k-points): 7 s on 16 vCPUs (AMD EPYC).", "Together these used 11 vCPU-minutes."]}}